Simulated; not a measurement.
{"formula": "HoPt2", "space_group": "Fd-3m", "property": "relaxed structure and ground state", "method": {"name": "LAK", "program": "VASP 6.6.1", "in_general": "The crystal is relaxed with density functional theory in VASP, a plane-wave PAW code, using LAK, a meta-GGA functional, with spin. DFT starts from a learned potential's guess (PET-MAD or PET-OMat) where that lies near the starting structure, and from the starting structure too where the guess goes far. A few collinear magnetic orders are tried wherever a moment survives, and the relaxation keeps the starting symmetry unless such an order lowers it. All this is at 0 K, for perfectly ordered crystals, without zero-point energy, spin–orbit coupling, a Hubbard U or long-range dispersion forces. VASP gives the energies, forces and stresses, and our own optimiser moves the atoms and the cell, with the stress corrected for the finite cutoff.", "caveats": ["Holding 4f in the core can leave false steps in formation energy against La and Lu, which keep it in the valence. We haven't measured them in LAK. A frozen 4f shell overstates the lanthanides' contraction. In our r²SCAN tests against measured cells, insulators' volumes were typically 2% too large with Pr or Nd and 1 to 2% too small with Dy to Tm, against 0.5% too large with Y, La or Lu.", "Our PAW files hold the 4f electrons of Ho in the core, as those of a trivalent ion, so its 4f moments and levels are left out unless a method treats that shell by name."]}, "notes": ["Ho is calculated as trivalent, with its 4f electrons held in the core, so their moment and levels are left out.", "Holding 4f in the core can leave false steps in formation energy against La and Lu, which keep it in the valence. We haven't measured them in LAK. A frozen 4f shell overstates the lanthanides' contraction. In our r²SCAN tests against measured cells, insulators' volumes were typically 2% too large with Pr or Nd and 1 to 2% too small with Dy to Tm, against 0.5% too large with Y, La or Lu."], "structure": {"origin_choice": 2, "cell": {"a": 7.704}, "sites": [["Ho", "8a", 0.125, 0.125, 0.125], ["Pt", "16d", 0.5, 0.5, 0.5]], "relaxed_in": "LAK", "starting_structure": "a measured one from the Crystallography Open Database", "before_relaxation": {"space_group": "Fd-3m", "origin_choice": 2, "cell": {"a": 7.586}, "sites": [["Ho", "8a", 0.125, 0.125, 0.125], ["Pt", "16d", 0.5, 0.5, 0.5]]}}, "values": {"volume_Å3_per_atom": 19.05, "density_g_per_cm3": 16.13, "formation_energy_eV_per_atom": -1.119, "band_gap_eV": 0.0, "magnetic_order_without_4f_moments": "none"}, "measured": ["Measured at an unlisted temperature: a = 7.586 Å (Transactions of the Metallurgical Society of AIME 236, 1509, 1966; COD 1537883). The relaxed volume is 4.7% larger."], "notes_on_the_results": {"notes": ["Relaxed HoPt₂: space group Fd-3m, 6 atoms in the primitive cell, 19.05 Å³ per atom, 16.13 g/cm³", "Neighbours: Ho has 12 Pt at 3.19 Å and 4 Ho at 3.34 Å. Pt has 6 Pt at 2.72 Å and 6 Ho at 3.19 Å [icosahedron].", "Formation energy: −1.119 eV per atom, from hcp Ho (space group P6_3/mmc, with weak ferromagnetic 5d moments in LAK) and fcc Pt (space group Fm-3m, ferromagnetic in LAK, unlike the real metal).", "Magnetism: no moments. No lower state came from starting with parallel spins. Ho's 4f moment is left out, since its 4f electrons are held in the core.", "Band gap (LAK): none, so it is a metal. The density of states at the Fermi level, averaged over about 0.1 eV, is 0.54 per eV per atom."]}, "run_times": {"this_calculation": ["The learned potential PET-OMat, first guess at the structure, which DFT may not use (6 atoms): 7 s on 4 vCPUs (AMD EPYC).", "VASP, LAK single point, 4 runs (6 atoms): from 47 s (6×6×6 k-mesh, light settings) to 2.3 min (6×6×6 k-mesh, spin-polarised, light settings) on 4 vCPUs (AMD EPYC), summing to 5.6 min.", "The learned potential PET-OMat, finite-difference Hessian to precondition DFT's relaxation (6 atoms): 6 s on 4 vCPUs (AMD EPYC).", "VASP, LAK relaxation (6 atoms, 6×6×6 k-mesh, 3 steps): 2.7 min on 4 vCPUs (AMD EPYC).", "VASP, LAK single point with band energies (6 atoms, 7×7×7 k-mesh, bands at 45 k-points): 3.4 min on 4 vCPUs (AMD EPYC).", "Together these used 48 vCPU-minutes."]}}